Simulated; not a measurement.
{"formula": "LiTi2Br8", "space_group": "C2/m", "property": "magnetic ground state among collinear orders", "method": {"name": "r²SCAN+U+rVV10 (U = 1.4 eV on Ti)", "program": "dft", "known_error": "On oxides and halides with a U in our tests, it told rightly whether a magnet has a net moment or is an antiferromagnet in 158 of 184, missed measured ordered moments by 0.3 μB on average, and gave an order to 10 of 11 that really have none. Its competing phases and elements may have used any of our builds. Put on one zero, their energies agreed within 0.13 meV per atom in nine of ten, but about one magnetic run in fifty ended in another state."}, "notes": ["The moments are spins alone, and a site's is that within a sphere whose radius is about 0.4 of its atom's shortest bond.", "The polarisation is averaged over about 0.1 eV.", "A U can give moments to a compound with one d electron that really has none, as it does the metal SrVO₃, and VO₂, whose ions really pair."], "caution": "Some of these results are doubtful; see the notes after them.", "structure": {"cell": {"a": 13.584, "b": 7.982, "c": 6.45, "beta": 90.99}, "sites": [["Li", "2a", 0, 0, 0], ["Ti", "4i", 0.1748, 0, 0.6304], ["Br", "4i", 0.167, 0, 0.2619], ["Br", "4i", 0.3392, 0, 0.7478], ["Br", "8j", 0.0874, 0.2358, 0.7629]], "relaxed_in": "r²SCAN+U+rVV10 (U = 1.4 eV on Ti)", "starting_structure": "a calculated one from the Alexandria database"}, "values": {"magnetic_order": "ferromagnetic", "kind_of_order_is_decided_in_this_method": false, "net_moment_μB_per_formula_unit": 1.0, "magnetisation_T": 0.033, "site_moments_μB": {"Ti": 0.48}, "spin_polarisation_at_fermi_level_percent": 100, "whole_band_gap_of_the_insulating_spin_eV": 3.38, "list_of_orders": [{"order": "parallel spins", "energy_meV_per_magnetic_atom": 0}, {"order": "spins opposed in half of the Ti–Ti pairs at 4.80 Å, none at 5.01 Å and none at 6.45 Å", "energy_meV_per_magnetic_atom": 3.8}, {"order": "spins opposed in all of the Ti–Ti pairs at 4.80 Å, none at 5.01 Å and none at 6.45 Å", "energy_meV_per_magnetic_atom": 6.0}, {"order": "spins opposed in none of the Ti–Ti pairs at 4.80 Å, all at 5.01 Å and all at 6.45 Å", "energy_meV_per_magnetic_atom": 8.9}]}, "ground_state": {"method": "r²SCAN+U+rVV10", "program": "dft", "energy_above_hull_meV_per_atom": 117}, "notes_on_the_results": {"notes": ["By their coarse meshes of k-points, the list's energies can be several meV off.", "The crystal's relaxation moved far from the starting structure.", "The magnetic order is undecided, since the lowest states are too close to rank with confidence. One of them has opposed spins and no net moment, and the values are for another.", "This is the lowest state found from 19 collinear starts. The list's distances and energies, per Ti, are from rougher runs with fewer k-points, on the structure relaxed from parallel spins. With the two compared states relaxed and with the full k-points, the best other state lies 3.4 meV per Ti higher. The list leaves out further states, from +10.8 up.", "The electrons with a U may settle in several states, and this is the lowest that a search found in this cell.", "The ground state's Fermi level lies about 0.2 eV above a gap of about 1.9 eV, with 1 electron between them for every 11 atoms, and about 0.2 eV below a gap of about 0.6 eV, with 1 hole between them for every 11 atoms. It is a half-metal, with its gap in the minority spin.", "The crystal comes out as a metal with its U, which suits insulators: a U favours moments, and an order of charges or orbitals that would open a gap can be missed."]}}